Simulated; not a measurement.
{"formula": "MnPaTiO6", "space_group": "C2/c", "property": "electric field gradients and quadrupole couplings", "method": {"name": "r²SCAN+U (U = 1.7 eV on Mn and 1.4 eV on Ti)", "program": "dft", "known_error": "In our tests on 74 crystals, none a known magnet or with a U, 83 quadrupole couplings lay typically 10% from the measured ones, but small ones can be far off, and in four salts with nearly degenerate d orbitals Fe's Mössbauer splittings were mostly 1.6 to 3 times too large."}, "notes": ["The gradients are for atoms at rest. Vzz is the tensor's principal value of largest size. A coupling is the size of eQVzz/h, for the isotope's tabulated quadrupole moment Q (Stone, IAEA, INDC(NDS)-0833, 2021). A site's number counts its element's sites in the structure's order.", "Spin–orbit coupling is left out, which can move the gradients at and beside Pa. In our tests it moved some heavy elements' by next to nothing, and Bi's in Bi₂Se₃ by over half.", "The gradients are those of the magnetic state, whose order, uneven filling of the orbitals or slight distortion can give a site a gradient or an asymmetry that the structure's symmetry forbids. Where it makes a site's atoms differ, the largest is given. An NQR line leaves out the hyperfine field of that order, which would split it.", "The remaining notes are on the crystal's structure and ground state.", "Few compounds of Pa have been made, so a missing competing phase is likelier than usual.", "In our tests on oxides, the gap in r²SCAN with a U missed measured ones by 0.5 eV on average, and was about as often too wide as too narrow.", "r²SCAN+U can choose the wrong magnetic order, or give one to a crystal that really has none.", "With a U, an order of the d orbitals can distort a crystal far more than it really does."], "caution": "Some of these results are doubtful; see the notes after them.", "structure": {"cell": {"a": 5.649, "b": 8.977, "c": 8.683, "beta": 95.99}, "sites": [["Mn", "4a", 0, 0, 0], ["Pa", "4e", 0, 0.3309, 0.25], ["Ti", "4e", 0, 0.6682, 0.25], ["O", "8f", 0.1269, 0.4806, 0.6339], ["O", "8f", 0.136, 0.1622, 0.6284], ["O", "8f", 0.1734, 0.1582, 0.1252]], "relaxed_in": "r²SCAN+U (U = 1.7 eV on Mn and 1.4 eV on Ti)", "starting_structure": "a calculated one from the Alexandria database"}, "values": {"sites": {"Mn": {"Vzz_1e21_V_per_m2": -2.34, "asymmetry": 0.93, "Vzz_axis": "at 23° to its shortest bond (to O)", "isotope": "55Mn", "quadrupole_coupling_size_MHz": 18.6, "highest_NQR_line_MHz": 4.99}, "Pa": {"Vzz_1e21_V_per_m2": null}, "Ti": {"Vzz_1e21_V_per_m2": 5.52, "asymmetry": 0.37, "isotope": "49Ti", "quadrupole_coupling_size_MHz": 33.0, "highest_NQR_line_MHz": 6.97}, "O1": {"Vzz_1e21_V_per_m2": 2.4, "asymmetry": 0.99, "isotope": "17O", "quadrupole_coupling_size_MHz": 1.48, "highest_NQR_line_MHz": 0.394}, "O2": {"Vzz_1e21_V_per_m2": 6.31, "asymmetry": 0.44, "isotope": "17O", "quadrupole_coupling_size_MHz": 3.9, "highest_NQR_line_MHz": 1.13}, "O3": {"Vzz_1e21_V_per_m2": 6.61, "asymmetry": 0.56, "isotope": "17O", "quadrupole_coupling_size_MHz": 4.09, "highest_NQR_line_MHz": 1.16}}}, "ground_state": {"method": "r²SCAN+U", "program": "dft", "energy_above_hull_meV_per_atom": 195, "magnetic_order": "ferromagnetic"}, "notes_on_the_results": {"notes": ["In 10²¹ V/m², Vzz comes out as +59.1 (asymmetry 0.07) at Pa. That isn't given as a value, since the f shell may be partly filled, and this calculation can't be relied on for which of its orbitals are filled.", "By Löwdin's projections, Mn's d orbitals hold 4.97 electrons, and dxy + dx²−y² − (dxz + dyz)/2 − dz² is +0.17, with z along the axis of Vzz. These counts move charge from anions to cations, so they compare only between sites with like neighbours, and to about 0.03 electron. A positive imbalance makes Vzz more positive, but uneven p orbitals, which aren't counted, often outweigh it.", "Where the asymmetry is near 1, Vzz's sign and axis say little.", "The remaining notes are on the crystal's structure and ground state.", "The crystal's relaxation began in space group P-31c with 18 atoms in the primitive cell, and didn't keep that symmetry.", "The electrons with a U may settle in several states, and this is the lowest that a search found in this cell."]}, "run_times": {"this_property": ["r²SCAN+U single point with electric field gradients (72 atoms, 60 k-points, spin-polarised): 5.9 min on 16 vCPUs (Intel Xeon).", "r²SCAN+U single point (72 atoms, 60 k-points, spin-polarised): 12 min on 16 vCPUs (Intel Xeon).", "Together these used 4.7 vCPU-hours."]}}